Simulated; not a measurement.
{"formula": "Ca19Ag8N7", "space_group": "Fm-3m", "property": "surface energy and work function", "of": {"face": "(3 1 1)", "terminations": ["Ca2Ag (out of Ca7Ag), with N at 0.63 Å, Ag at 1.21 Å, 5 Ca (out of Ca7Ag) at 1.46 Å and 2 N at 2.14 Å beneath it as cut", "Ca2Ag (out of Ca7Ag), with N at 0.62 Å, N at 0.72 Å, Ag at 1.21 Å, 5 Ca (out of Ca7Ag) at 1.46 Å and 2 N at 2.14 Å beneath it as cut"]}, "method": {"name": "r²SCAN on a slab", "program": "dft", "known_error": "In our r²SCAN tests, work functions were 0.2 eV too low on average and up to 0.7 (37 faces of 16 crystals), and five elements' mean surface energies within 21% of measurement; compounds' are untested."}, "notes": ["The surface stress is rough: in our test on one face of a metal, it went from 0.8 to 1.9 N/m with the mesh and the thickness.", "The cut isn't flat, but goes round some atoms.", "The cut breaks 19.6 Ca–Ag (3.44 to 3.64 Å), 4.6 Ag–Ag (2.96 Å) and 2.9 Ca–N (2.33 to 2.39 Å) bonds per nm², for the two new faces together.", "The slab's two sides differ, so its energy and stress are their means, and any pair of numbers is in the order of the terminations.", "The slab is bare and stoichiometric. A learned potential (PET-OMat) chose its cut and starting positions, from which r²SCAN relaxed it, with its middle held. A reconstruction may have been missed, and no other thickness was tried."], "caution": "Some of these results are doubtful; see the notes after them.", "values": {"mean_surface_energy_J_per_m2": 0.72, "work_function_eV": [2.97, 2.94], "mean_tensile_surface_stress_averaged_over_directions_N_per_m": 0.2, "outer_atoms_move_out_from_slab_middle_A": [{"Ag": -0.45, "Ca": 0.01}, {"Ca": -0.01, "Ag": -0.4}]}, "structure": {"cell": {"a": 14.475}, "sites": [["Ca", "4a", 0, 0, 0], ["Ca", "24e", 0.3349, 0, 0], ["Ca", "48h", 0, 0.1648, 0.1648], ["Ag", "32f", 0.3223, 0.3223, 0.3223], ["N", "4b", 0.5, 0.5, 0.5], ["N", "24e", 0.174, 0, 0]], "relaxed_in": "r²SCAN", "starting_structure": "a measured one from the Crystallography Open Database", "slab": {"atoms": 102, "thickness_A": 13.1, "surface_cell": {"a": 10.23, "b": 17.73, "gamma": 106.8}}}, "ground_state": {"method": "r²SCAN", "program": "dft", "energy_above_hull_meV_per_atom": 54, "magnetic_order": "none"}, "notes_on_the_results": {"notes": ["Relaxing forms new Ag–N bonds of 2.16 Å.", "It moves N atoms by up to 2.3 Å, so the values are of a face that has rearranged, and may no longer end as it was cut.", "Another cut of this face gives 0.8 J/m², as the mean of its two sides.", "The remaining notes are on the crystal's structure and ground state.", "Its volume ends 5% smaller than in the measured structure from which it began, which is beyond the usual error."]}, "run_times": {"this_property": ["The learned potential PET-OMat, first guess at the structure, which DFT may not use (34 atoms): 10 s on 4 vCPUs (Intel Xeon).", "The learned potential PET-OMat, screening and relaxations of candidate slabs, 4 runs: from 62 s (at most 112 atoms, 1 face) to 4.3 min (at most 180 atoms, 4 faces) on 16 vCPUs (AMD EPYC), summing to 9.6 min.", "r²SCAN relaxation in a fixed cell, 4 runs (16 k-points, cell with vacuum, 5 steps): from 58 s (68 atoms) to 5.8 min (102 atoms) on 16 vCPUs (AMD EPYC), summing to 13 min.", "r²SCAN single point, 7 runs: from 63 s (68 atoms, 36 k-points, cell with vacuum) to 7.9 min (102 atoms, 36 k-points, cell with vacuum) on 16 vCPUs (AMD EPYC), summing to 24 min.", "Together these used 13 vCPU-hours.", "These runs were for 4 cuts of its faces together."]}}